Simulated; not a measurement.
{"formula": "Hf2Ni5Cu2", "space_group": "C2/m", "property": "optical response and colour of a metal", "method": {"name": "r²SCAN", "program": "dft", "known_error": "In our tests on 21 metals, its reflectance near 633 nm missed the measured one by 4 percentage points in the median, but by 19 to 28 in copper, TiN and AuAl₂, and in an earlier test by 38 in VN."}, "notes": ["The spectrum is that of independent particles, without local fields or spin–orbit coupling. The free electrons' damping isn't calculated, but taken as 0.1 eV. The transitions between bands are smeared by 0.1 eV, and their lifetimes, which would smooth peaks and dips, are left out.", "A reflectance is a flat surface's at normal incidence, and the colour is that of its mirror reflection in daylight. They and ε are means over polarisations. The film is free-standing and has that mean ε, and the sunlight is AM1.5G. The sphere is far smaller than the wavelength, and a value for a range is a mean over photon energy.", "r²SCAN puts the filled d bands of Cu too high, so any transitions from them begin too low, in a true metal by some tenths of an eV.", "The lowest plasmon is taken as the first energy at which ε₁ rises through zero with an ε₂ under 2, or under 5 if that zero is sharp. The strongest peak of energy loss can lie far higher. Over 8 eV ε₁ often grazes zero, so the plasmon can be many eV wide, and another zero could have counted. Its energy hasn't been tested against measurement."], "values": {"unscreened_plasma_energy_of_free_electrons_eV": 3.6, "least_unscreened_plasma_energy_over_polarisations_eV": 2.53, "polarisation_of_plasmon_and_onset": "in the direction in which the crystal conducts best", "lowest_plasmon_eV": 15.3, "interband_onset_eV": null, "reflectance_percent": {"450 nm": 52, "550 nm": 59, "633 nm": 62, "650 nm": 63}, "permittivity_at_633_nm": {"ε1": -7.1, "ε2": 23}, "interband_ε2": {"0.5 eV": 75, "0.75 eV": 51, "1 eV": 43, "1.25 eV": 42, "1.5 eV": 36, "2 eV": 22, "3 eV": 15, "5 eV": 8.5}, "plasmonic_quality_−ε1/ε2_at_633_nm": 0.31, "colour_CIELAB": {"L*": 81, "a*": 1, "b*": 6, "C*": 6}, "sunlight_absorbed_by_an_opaque_piece_percent": 37, "daylight_through_a_10_nm_film_percent": 22, "width_of_hyperbolic_range_eV": 0.0, "absorption_of_a_small_sphere_in_water_um2_per_um3": {"400 to 700 nm": 15, "700 to 1350 nm": 3.8}, "mean_interband_ε2_from_800_to_2500_nm": 47}, "structure": {"cell": {"a": 4.599, "b": 8.256, "c": 6.317, "beta": 107.22}, "sites": [["Hf", "4i", 0.38, 0, 0.7187], ["Ni", "2a", 0, 0, 0], ["Ni", "8j", 0.1408, 0.1625, 0.347], ["Cu", "4e", 0.25, 0.25, 0]], "relaxed_in": "r²SCAN", "starting_structure": "a calculated one, made by putting other elements into a structure from the Materials Project or the Crystallography Open Database and relaxing it with the learned potential PET-OMat"}, "ground_state": {"method": "r²SCAN", "program": "dft", "energy_above_hull_meV_per_atom": 40, "magnetic_order": "none"}, "notes_on_the_results": {"notes": ["The free electrons' plasma energy is 3.60 eV (4.3 at 33° from a, 3.8 at 16° from c and 2.5 along b). The plasmon is given for light polarised in the direction in which the crystal conducts best. That polarisation's ε₁ first rises through zero at 1.42 eV, but with an ε₂ of 29 that is too damped to count as a plasmon. The lowest zero that is sharp, or has little loss, is the plasmon at 15.30 eV.", "For light polarised in the direction in which the crystal conducts best, the ε₂ of the transitions between bands is already over 1 at 0.3 eV, the lowest energy that is looked at, so no onset is given. A clear window, in which it stays under 1 just above the plasmon, is looked for only where the plasmon lies under 5 eV.", "At 633 nm, depending on the polarisation, the reflectance runs from 60 to 65%, a contrast of 5 points.", "The absorption of a small sphere of it in water has no strong, clear peak between 0.5 and 5 eV, but rises to 62 μm² per μm³ by 5 eV. The sphere's plasmon needs ε₁ near −3.5 and a small ε₂.", "From 0.55 eV to 1.34 eV, ε₁ is negative for one polarisation and positive for another, and that is the widest of several such stretches. But to count as hyperbolic it has to be larger in size than ε₂ in both, and no such range is 0.05 eV wide. Within that stretch it comes nearest at 1.04 eV, where ε is −7.0 + 36i at 33° from a and 8.5 + 48i along b."]}, "run_times": {"this_property": ["r²SCAN single point with independent-particle optics (9 atoms, 640 k-points, 160-point k-mesh for the optics, 163 bands, k·p interpolation between the k-points): 44 s on 16 vCPUs (AMD EPYC)."]}}